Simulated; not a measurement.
{"material": "amorphous Ge₃₉Sb₂₈Se₃₃", "family": "infrared chalcogenide glasses", "design": {"base": "Sb", "second": "Ge", "second_percent": 39, "third": "Se", "third_percent": 33, "fourth": null, "fourth_percent": 0}, "nominal_atomic_percent": {"Ge": 39.0, "Sb": 28.0, "Se": 33.0}, "method": "A learned potential (a NEP) cooled 6 melts of about 100 atoms (starting temperature 1200 K) at 0.7 K/ps, under 0.3 GPa, and another, PET-MAD, annealed them. r²SCAN+rVV10 then relaxed each glass's atoms and volume at 0 K. The melts were cooled under a load, which was chosen to bring six trial glasses near their measured densities. So fast a quench leaves more disorder than a real glass has, and the composition may really crystallise or unmix. The cells were relaxed in r²SCAN+rVV10 at one k-point, without spin, first by VASP and then more tightly by our DFT code, which moved a cell's atoms by up to 0.19 Å. The density, the neighbours, the spectrum and HSE06's levels are our DFT code's, of the cells as it left them. The moduli, the formation energy and any dielectric constant are VASP's, of the cells as VASP had left them. A cell counts as relaxed if no force is over 0.15 eV/Å. A learned potential proposes how the ions follow a strain or a field, and directions in which it slides are pinned. That can leave one cell's modulus a fifth too high. The moduli are Voigt's averages, an upper bound. Neighbours are counted within 0.4 Å of the sum of their covalent radii but not across four-membered rings, and their means are over the atoms. The mean bond length averages each kind of bond's median. The formation energy is from the elements' crystals and molecules, whose runs had their own cutoff and k-meshes, with no correction. The electrons' responses are plain r²SCAN's. The spectrum is our DFT code's, of independent electrons on a 2×2×2 mesh, with the empty bands raised by HSE06's shift. Tauc's line is fitted where α is 100,000 to 400,000 per cm. The index is at 1550 nm, from that spectrum alone. The index leaves out the defects' absorption, below the Tauc gap or under 0.25 eV in r²SCAN. A nearly gapless cell's index can be a fifth from the others'. The gap between a cell's HSE06 levels is left out where its gap at Γ in r²SCAN+rVV10 is under 0.25 eV, as such a cell may have a lower state with spin. In plain r²SCAN the mean gap of the cells whose HSE06 gaps are given is 0.47 eV at Γ, but 0.23 eV on the spectrum's mesh, so a gap at Γ can overstate a cell's band gap.", "check_against_measurements": {"summary": "Against measurements on chalcogenide films and glasses, this method's mean error, and its root-mean-square error in a change, were: density 3% low and 4% (32 cases, and 1 with no value); Young's modulus 14% low and 20% (32 cases); index 7% high and 11% (18 cases); dielectric constant κ 4% high and 24% (8 cases, and 2 with no value); Tauc gap 22% low and 29% (27 cases). Over amorphous materials of all sorts, they were 1% high and 2% for 50 bond lengths, and 1% high and 13% for 53 coordination numbers. Between like materials the Tauc gap did no better than predicting no change. There were too few cases to judge dielectric constant κ. No formation energy or thermal conductivity was compared. The check didn't have our DFT code's relaxation, spectra and levels, so the errors with those are untested.", "properties": {"density": {"bar": "met", "least_change_taken_as_resolved": "10%"}, "Young's modulus": {"bar": "missed, with an error in a change of 20%, against a bar of 13% and 44% for predicting no change", "least_change_taken_as_resolved": "22%"}, "refractive index": {"bar": "missed, with an error in a change of 11%, against a bar of 3.5% and 22% for predicting no change", "least_change_taken_as_resolved": "13%"}, "mean bond length": {"bar": "missed, with an error in a change of 2.7% among films, against a bar of 2% and 22% for predicting no change", "least_change_taken_as_resolved": "4%"}, "mean coordination number": {"bar": "missed, with an error in a change of 13% (15% among films), against a bar of 10% and 69% for predicting no change", "least_change_taken_as_resolved": "17%"}}, "failed": {"Tauc gap, between like materials": "an error in a change of 29%, against a bar of 9% and 24% for predicting no change"}}, "density_g_per_cm3": {"mean": 5.245, "standard_error": 0.015, "cells": 6}, "youngs_modulus_gpa": null, "refractive_index": null, "tauc_gap_ev": {"mean": 0.575, "standard_error": 0.048, "cells": 6}, "mean_coordination": {"mean": 3.107, "standard_error": 0.022, "cells": 6}, "mean_bond_length_angstrom": {"mean": 2.577, "standard_error": 0.003, "cells": 6}, "formation_energy_ev_per_atom": {"mean": -0.021, "standard_error": 0.004, "cells": 6}, "reuss_lower_bound_on_youngs_modulus_gpa": null, "neighbours": {"Ge": {"Ge": {"number": 1.538, "median_distance_angstrom": 2.492}, "Sb": {"number": 0.957, "median_distance_angstrom": 2.689}, "Se": {"number": 1.35, "median_distance_angstrom": 2.421}}, "Sb": {"Ge": {"number": 1.333, "median_distance_angstrom": 2.689}, "Sb": {"number": 1.119, "median_distance_angstrom": 2.908}, "Se": {"number": 0.702, "median_distance_angstrom": 2.645}}, "Se": {"Ge": {"number": 1.596, "median_distance_angstrom": 2.421}, "Sb": {"number": 0.596, "median_distance_angstrom": 2.645}}}, "spectrum": {"note": "Near and below the gap it includes the defect states that so fast a quench leaves. There one cell's transition can dominate, and so coarse a mesh can exaggerate it. Points that those lowest transitions dominate are left out.", "photon_energy_ev": [0.1, 1.1, 1.6, 2.1, 2.6, 3.1, 3.6], "epsilon_2": [0.0, 6.751, 10.101, 12.757, 14.599, 15.499, 15.036]}, "each_cells_hse06_gap_between_levels_at_gamma_ev": [0.57, 0.784, 0.542, 0.642, 0.894, null], "hse06_shift_of_the_spectrum_ev": 0.265, "each_cells_refractive_index": [4.475, 4.084, 4.488, null, 4.217, 4.245], "notes_on_the_results": {"why_null": "Values of refractive_index and each_cells_refractive_index that aren't known to be sound are left out. Values of youngs_modulus_gpa and reuss_lower_bound_on_youngs_modulus_gpa that aren't known to be sound are left out.", "remarks": ["Cell 1 gave no response to a field. As VASP had left it, its gap in r²SCAN is under 0.25 eV, which is too narrow for a finite field.", "Cell 3 gave no response to a field. As VASP had left it, its gap in r²SCAN is under 0.25 eV, which is too narrow for a finite field.", "Cell 4 gave no response to a field. As VASP had left it, its gap in r²SCAN is under 0.25 eV on the spectrum's finer mesh, which is too narrow for a finite field, and its response is left out.", "HSE06's highest filled and lowest empty levels at Γ may be a defect's.", "HSE06's shift is how much further apart it puts the six levels on each side of the gap, on average, than r²SCAN does.", "Tauc's line is fitted to the cells' mean r²SCAN spectrum of independent electrons, raised by HSE06's shift, where α is 100,000 to 400,000 cm⁻¹.", "The cells that have a spectrum have a mean density of 5.245 g/cm³."]}, "run_times": ["melt and quench on a learned NEP in LAMMPS, and an anneal on PET-MAD-S 1.6, 6 runs (100 atoms): 1,299 to 1,383 s each on 4 vCPUs (AMD EPYC).", "r²SCAN+rVV10 relaxation in our DFT code, 6 runs (100 atoms): 67 to 187 s each on 8 vCPUs (AMD EPYC, Intel Xeon).", "r²SCAN optical spectrum and HSE06 levels in our DFT code, 6 runs (100 atoms): 116 to 141 s each on 16 vCPUs (AMD EPYC)."]}